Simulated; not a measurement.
{"formula": "RbLi2TlBr6", "space_group": "R3", "property": "orbital make-up of the electronic states", "method": {"name": "r²SCAN+rVV10, with Löwdin's projections of the states", "program": "our DFT code", "known_error": "In our tests on 61 crystals, our DFT code and VASP agreed within 0.05 eV on a centre and 1 point on a share nine times in ten, but another choice of orbitals often changes a share by 10 to 60% of itself, and typically moves a centre by 0.1 eV, or by 0.3 for an early metal's d and 0.7 for a metal's p."}, "notes": ["Our DFT code projects the states on free atoms' orbitals, made orthogonal by Löwdin's method, and our own script averages over energy, so counts and shares are approximate.", "A shell's centre is the mean energy of the middle 80% of its filled states, over all its element's atoms, and its marks are the means around their 10% and 90% points. Its count includes its share of the bonds, so a formally empty shell has one too.", "Energies are from the valence-band top, and states are counted down to −17 eV. A shell may have gaps between its marks, so its centre is a mean and needn't be a level. Weight in a distant band can pull a mark far out, and the centre too.", "The shares of the highest filled and the lowest empty state are means over any states that are degenerate with them. Those within 0.3 eV can differ, since a flatter band nearby can outweigh that state.", "The rest of the states lies in shells that aren't named, such as most elements' outer s, or in no orbital, as between the atoms. Most metals' empty p shells aren't projected on, so their neighbours' counts and shares take in part of that weight.", "These states are calculated without spin–orbit coupling, which would split Br 4p, Rb 4p and Tl 6p.", "The remaining notes are on the crystal's structure and ground state.", "The gap of a halide in r²SCAN+rVV10 is typically 25 to 35% too narrow, by our tests.", "With spin–orbit coupling a gap in r²SCAN+rVV10 is usually too narrow, so it needn't be nearer the real one than the gap without."], "values": {"filled_shells": {"Rb 4p": {"electrons_per_atom": 6.0, "centre_eV": -8.94, "lower_mark_eV": -9.0, "upper_mark_eV": -8.9}, "Tl 6s": {"electrons_per_atom": 1.2, "centre_eV": -5.31, "lower_mark_eV": -9.6, "upper_mark_eV": -5.1}, "Tl 6p": {"electrons_per_atom": 1.4, "centre_eV": null, "lower_mark_eV": null, "upper_mark_eV": -1.7}, "Br 4p": {"electrons_per_atom": 5.5, "centre_eV": -1.19, "lower_mark_eV": -2.7, "upper_mark_eV": -0.2}}, "shares_within_0.3_eV_of_the_valence_band_top_percent": {"Br 4p": 98, "the rest": 2}, "shares_within_0.3_eV_of_the_conduction_band_bottom_percent": {"Br 4p": 56, "Tl 6s": 39, "the rest": 5}, "shares_of_the_highest_filled_state_percent": {"Br 4p": 98, "the rest": 2}, "shares_of_the_lowest_empty_state_percent": {"Br 4p": 50, "Tl 6s": 35, "Tl 6p": 1, "the rest": 15}}, "structure": {"cell": {"a": 7.176, "c": 19.512}, "sites": [["Rb", "3a", 0, 0, 0], ["Li", "3a", 0, 0, 0.217], ["Li", "3a", 0, 0, 0.7268], ["Tl", "3a", 0, 0, 0.5366], ["Br", "9b", 0.0051, 0.3279, 0.8024], ["Br", "9b", 0.1081, 0.7719, 0.2977]], "relaxed_in": "r²SCAN+rVV10", "starting_structure": "a calculated one from the Alexandria database"}, "ground_state": {"method": "r²SCAN+rVV10", "program": "our DFT code", "energy_above_hull_meV_per_atom": 54, "magnetic_order": "none"}, "notes_on_the_results": {"notes": ["Part of Tl 6p lies far down, among the s bands, which pull its lower mark down to −13.6 eV, and can pull its centre too, which comes out at −5.66 eV, so neither is given as a value.", "The highest energy at which Rb 4p holds most of the states is −8.90 eV, and the next band begins 3.45 eV above that."]}, "run_times": {"this_property": ["Our DFT code, r²SCAN+rVV10 single point with density of states (10 atoms, 5×5×5 k-mesh, 10×10×10 k-mesh for the density of states): 41 s on 16 vCPUs (Intel Xeon)."]}}